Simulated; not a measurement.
{"formula": "Hf7ZrO16", "space_group": "I-4m2", "property": "core-level shift in X-ray photoemission", "of": {"line": "Zr 3d", "reference": "zirconium, in space group 194"}, "method": {"name": "r²SCAN without spin–orbit coupling, with a core electron taken out of one atom in a supercell of 96 atoms, and the valence electrons relaxed (ΔSCF). Our own script subtracts the reference crystal's result", "program": "VASP 6.6.1, with our DFT code and pydefect 0.10.1 for a charged supercell's images", "known_error": "In our tests on 16 lines of oxides with a gap, 11 shifts were 0.4 to 1.5 eV above the measured ones, by 1.1 on average, and the others, which were Ti's and those of the narrow-gap Bi₂O₂Se, were up to 0.8 below them."}, "notes": ["The hole leaves the supercell charged. The screening part includes a correction of +0.42 eV for its periodic images, with the electrons' permittivity of 4.4 to 4.9 that our DFT code gives in r²SCAN.", "Counted from the valence band's top, as the known error's measurements of such crystals are too, a shift tells as much of that top as of the atom's charge. Counted from the Fermi level, as most spectra are, the line would lie higher by up to that top's real distance from the conduction band. The top is r²SCAN's, whose error differs between kinds of state, so a small shift between two crystals with unlike tops may be the functional's.", "A positive shift is a higher binding energy than the reference's. The initial-state part is from the level's depth in the ground state, and the screening part is positive where the hole is screened less well than in the reference. Satellites, vibrations and surfaces are left out.", "The level's depth is from the crystal's own cell, and the screening part from two runs of the supercell with the same settings, with the hole and without. There the hole's atom is a species of its own, and the others may have softer PAW files.", "The reference was calculated at its measured structure.", "The remaining notes are on the crystal's structure and ground state.", "The gap in r²SCAN is typically 20 to 30% too narrow, by our tests."], "values": {"binding_energy_from_the_valence_band_top_eV": 179.55, "binding_energy_shift_eV": 0.75, "initial_state_part_eV": -1.35, "screening_part_eV": 2.1, "counted_from": "the valence band's top", "reference_counted_from": "the Fermi level"}, "structure": {"cell": {"a": 7.16, "c": 10.412}, "sites": [["Hf", "2a", 0, 0, 0], ["Hf", "4f", 0, 0.5, 0.0005], ["Hf", "8h", 0.2501, 0.7501, 0.25], ["Zr", "2b", 0, 0, 0.5], ["O", "8i", 0.2484, 0, 0.152], ["O", "8i", 0.2504, 0, 0.9021], ["O", "8i", 0.2503, 0, 0.6521], ["O", "8i", 0.2515, 0, 0.4013]], "relaxed_in": "r²SCAN", "starting_structure": "an ordered model of a disordered alloy, made by putting other elements into a structure from the Materials Project or the Crystallography Open Database and relaxing it with the learned potential PET-OMat"}, "ground_state": {"method": "r²SCAN", "program": "our DFT code", "energy_above_hull_meV_per_atom": 45, "magnetic_order": "none"}, "run_times": {"this_property": ["Our DFT code, r²SCAN DFPT permittivity and Born charges with their ground state (24 atoms, 75 k-points, further k-points of its own for the field's response): 19 s on 16 vCPUs (AMD EPYC).", "pydefect, image-charge correction: 1 s on 4 vCPUs (Intel Xeon).", "Its runs, timed or not, include those on its reference."]}}